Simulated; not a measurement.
{"material": "amorphous SiO₂/largely crystalline HfO₂ with an oxide layer of 50% Hg and 50% La", "family": "dipole layers between amorphous silica and largely crystalline hafnia", "design": {"dopant": "La", "codopant": "Hg", "share": 50}, "added_cations_1e14_per_cm2": {"Hg": 3.63, "La": 3.63}, "method": "Learned potentials made this structure. NEP89 quenched the two films, and PET-MAD relaxed them, and then, with every mass set to 25 u, melted the middle of the stack at 5000 K, held it at 3200 K for 4.5 ps, cooled it to 1400 K in 9 ps and then to 100 K, and relaxed it. r²SCAN at 500 eV (PAW, Γ point, dipole correction) then relaxed it for up to 12 steps, towards 0.12 eV/Å. Atoms tagged 0 stayed where the potentials put them, and those tagged 2 moved as one body. The undoped stacks' and crystalline oxides' values were calculated beforehand in the DFT code, with the same PAW files. A threshold shift is the vacuum step of a blank, which is the same stack with a layer of HfO₂, less this stack's.", "check_against_measurements": "This method missed its check: for six elements, differences between mean shifts were 0.32 V off, where 0.25 was allowed and predicting no change gives 0.44. That supports a large change's direction, and not its size. The other quantities are unchecked. No measured shift was compared for Hg.", "limits": "There is no silicon channel, gate metal or fixed charge, and the layer was put at the interface by hand. The potentials have no explicit long-range electrostatics. PET-MAD's energies favour large dipoles more than r²SCAN's do, so it probably exaggerates differences between layers. The slab's free faces can set its gap. The melt's height is fixed by an assumed volume for each oxide, which the added thickness mostly repeats.", "note": "This is one small glass. Its step scatters from glass to glass by 0.6 to 1.2 V, depending on the layer, so only the mean of many is a prediction. A state's shares are as the DFT code divides it among the atoms, and another division would give other shares.", "zero_of_the_shifts": "The blank only adds HfO₂ to HfO₂, which should shift nothing, yet its vacuum step lies 0.26 ± 0.05 V from that of the stack with no layer, for an unknown cause. So the zero of these shifts is unsure by about that much, and those from the blank were mostly more negative than the measured ones.", "r2SCAN": {"vacuum_step_hafnia_less_silica_eV": 0.398, "slab_gap_eV": 0.413, "highest_filled_state_shares": {"O": 0.95, "Si": 0.0, "Hf": 0.04, "Hg": 0.0, "La": 0.0}, "lowest_empty_state_shares": {"O": 0.69, "Si": 0.0, "Hf": 0.02, "Hg": 0.26, "La": 0.03}, "threshold_shift_V": -1.404, "largest_force_left_eV_per_angstrom": 2.824, "dopants": {"Hg": {"effective_coordination_number": 2.13, "oxygen_bond_angstrom": 2.063, "share_of_its_oxygens_on_Si": 0.25, "share_of_its_oxygens_on_Hf": 0.62}, "La": {"effective_coordination_number": 5.81, "oxygen_bond_angstrom": 2.434, "share_of_its_oxygens_on_Si": 0.06, "share_of_its_oxygens_on_Hf": 0.89}}, "Si_O_Si_bridges": 46, "oxygens_on_one_Si": 4, "O_O_bonds": 0}, "structure_from_the_learned_potentials": {"cell_angstrom": [10.5, 10.5, 29.0], "elements": "O Si O Si O O O O O O Si O Si O O O O Si O Si O O O Si O O Si O O O O Si Si Si O O Si O Si O O O O O O O Si Si Si O Si O Si Si O Si O O O O Si O Si Si O O O O O O Si O O Hf O O Hf Hf Hf Hf O Hf O O Hf O Hf Hf Hf Hf O Hf O O O Hf O O Hf Hf O O O O O O O O O O O Hf Hf O O O O O Hf O Hf Hf O Hf Hf O O O Hf O O O O O O O Hf O O O O O O O O O Hg La O La O Hg O La O O O La Hg O O Hg", "tags": "011100111010010010100100011001100000111000110001110100000111101111111011211212222112122221111221122112222122121211212221211211122221121111121211111111111111111111", "positions_angstrom": [[3.092, 1.121, 7.426], [0.293, 9.391, 10.289], [5.36, 6.226, 9.508], [6.983, 1.477, 11.706], [2.183, 6.984, 5.635], [3.866, 6.94, 7.676], [1.864, 2.219, 9.434], [9.996, 8.33, 9.355], [4.342, 10.379, 12.806], [9.058, 6.115, 8.344], [5.585, 9.392, 12.398], [5.565, 9.463, 7.268], [1.804, 0.98, 8.392], [0.351, 5.811, 10.168], [3.583, 2.873, 5.612], [0.832, 9.074, 6.274], [9.671, 2.469, 10.043], [8.568, 6.41, 6.834], [1.524, 10.157, 9.455], [7.041, 9.083, 7.83], [3.903, 4.361, 7.909], [0.573, 8.516, 11.636], [1.005, 6.893, 7.947], [4.42, 4.039, 6.395], [9.868, 6.897, 5.945], [5.132, 8.282, 11.27], [9.77, 1.46, 11.304], [9.535, 0.22, 5.266], [8.294, 2.97, 7.895], [3.553, 2.062, 14.173], [6.7, 10.378, 11.699], [8.001, 0.454, 5.798], [0.483, 0.132, 6.0], [3.167, 1.306, 5.821], [6.786, 10.088, 5.06], [8.024, 4.979, 6.211], [1.686, 5.496, 11.019], [7.409, 6.943, 10.963], [8.091, 5.61, 11.542], [7.524, 7.674, 7.076], [7.779, 2.079, 5.62], [0.487, 0.898, 7.447], [6.772, 8.704, 9.343], [9.417, 6.238, 12.297], [7.997, 10.326, 7.328], [5.934, 3.531, 6.602], [3.774, 6.914, 6.031], [8.261, 3.107, 9.555], [4.252, 1.512, 12.849], [6.066, 8.616, 13.722], [7.532, 3.424, 6.544], [1.548, 6.321, 12.403], [3.947, 5.738, 8.782], [5.308, 9.598, 5.671], [4.627, 8.132, 5.32], [0.841, 7.464, 6.423], [4.285, 0.281, 5.254], [7.067, 2.161, 10.208], [8.509, 1.712, 12.304], [9.685, 10.476, 10.718], [1.967, 2.425, 11.036], [4.343, 5.45, 5.567], [10.333, 6.788, 9.023], [6.106, 7.498, 10.225], [8.24, 4.559, 10.277], [1.76, 3.958, 11.449], [3.401, 1.925, 11.518], [2.912, 5.767, 10.006], [0.768, 1.694, 11.931], [1.712, 0.873, 5.189], [0.191, 7.268, 12.682], [7.053, 4.82, 12.484], [3.778, 3.089, 21.933], [10.266, 9.332, 15.926], [2.631, 4.779, 20.267], [8.979, 8.336, 23.887], [1.431, 8.289, 18.528], [10.276, 3.084, 23.516], [2.364, 8.337, 22.415], [5.028, 3.085, 23.517], [6.499, 10.085, 22.125], [6.652, 1.387, 18.594], [6.545, 1.402, 16.388], [9.028, 6.584, 21.93], [9.226, 10.038, 19.764], [8.978, 1.338, 23.887], [10.275, 6.584, 23.515], [10.277, 10.084, 23.516], [7.613, 1.335, 22.412], [1.39, 4.767, 18.563], [2.664, 8.295, 20.301], [4.049, 3.112, 19.846], [5.186, 1.364, 20.09], [9.028, 10.084, 21.93], [3.73, 8.338, 23.891], [6.61, 4.828, 18.505], [2.762, 3.043, 18.28], [3.729, 4.842, 23.892], [2.363, 4.838, 22.416], [4.116, 6.631, 19.754], [8.68, 8.238, 16.304], [0.92, 4.835, 23.938], [3.729, 1.338, 23.89], [8.979, 4.836, 23.888], [1.25, 6.587, 22.127], [0.028, 10.051, 17.933], [9.029, 3.085, 21.929], [6.172, 8.334, 23.936], [10.38, 1.244, 19.961], [6.501, 3.084, 22.127], [9.483, 3.781, 15.057], [5.027, 10.084, 23.517], [1.365, 1.32, 18.51], [7.941, 8.305, 20.231], [6.171, 1.335, 23.938], [5.144, 8.412, 19.76], [1.25, 3.085, 22.128], [1.25, 10.087, 22.127], [7.614, 4.835, 22.412], [7.885, 1.36, 20.324], [2.362, 1.336, 22.416], [9.27, 6.567, 19.829], [1.88, 1.371, 16.507], [7.613, 8.336, 22.412], [4.05, 10.101, 19.778], [10.418, 4.798, 20.061], [7.893, 10.296, 18.31], [3.778, 10.086, 21.932], [5.026, 6.584, 23.516], [6.499, 6.584, 22.125], [3.779, 6.588, 21.932], [7.859, 4.834, 20.283], [10.439, 8.356, 19.926], [0.921, 8.335, 23.94], [7.916, 3.082, 18.35], [2.608, 1.385, 20.261], [9.302, 3.059, 19.807], [5.185, 4.828, 20.057], [5.14, 10.489, 17.977], [0.921, 1.334, 23.94], [2.668, 6.565, 18.348], [6.171, 4.834, 23.938], [2.554, 10.05, 18.434], [1.32, 8.234, 16.481], [8.076, 6.336, 18.241], [10.493, 7.734, 14.187], [2.686, 6.178, 15.705], [4.19, 1.729, 16.481], [0.147, 6.475, 18.237], [9.52, 5.997, 16.193], [5.375, 6.415, 18.114], [4.545, 7.464, 14.567], [7.063, 5.042, 16.362], [6.713, 8.354, 17.862], [0.186, 3.067, 18.232], [1.287, 4.817, 16.39], [5.354, 3.096, 18.154], [0.854, 2.42, 14.838], [8.088, 2.454, 15.693], [10.186, 0.518, 14.916], [5.789, 2.091, 12.626], [6.861, 4.972, 14.427]]}, "structure_after_r2SCAN": {"cell_angstrom": [10.5, 10.5, 29.0], "elements": "O Si O Si O O O O O O Si O Si O O O O Si O Si O O O Si O O Si O O O O Si Si Si O O Si O Si O O O O O O O Si Si Si O Si O Si Si O Si O O O O Si O Si Si O O O O O O Si O O Hf O O Hf Hf Hf Hf O Hf O O Hf O Hf Hf Hf Hf O Hf O O O Hf O O Hf Hf O O O O O O O O O O O Hf Hf O O O O O Hf O Hf Hf O Hf Hf O O O Hf O O O O O O O Hf O O O O O O O O O Hg La O La O Hg O La O O O La Hg O O Hg", "tags": "011100111010010010100100011001100000111000110001110100000111101111111011211212222112122221111221122112222122121211212221211211122221121111121211111111111111111111", "positions_angstrom": [[3.092, 1.121, 7.426], [0.324, 9.369, 10.191], [5.403, 6.161, 9.454], [7.063, 1.317, 11.659], [2.183, 6.984, 5.635], [3.866, 6.94, 7.676], [1.97, 2.149, 9.495], [9.956, 8.321, 9.307], [4.39, 10.263, 12.703], [9.058, 6.115, 8.344], [5.604, 9.229, 12.36], [5.565, 9.463, 7.268], [1.804, 0.98, 8.392], [0.371, 5.804, 10.153], [3.583, 2.873, 5.612], [0.832, 9.074, 6.274], [9.728, 2.426, 10.027], [8.568, 6.41, 6.834], [1.548, 10.118, 9.376], [7.041, 9.083, 7.83], [3.903, 4.361, 7.909], [0.728, 8.472, 11.476], [1.005, 6.893, 7.947], [4.42, 4.039, 6.395], [9.868, 6.897, 5.945], [5.123, 8.172, 11.206], [9.837, 1.406, 11.278], [9.535, 0.22, 5.266], [8.294, 2.97, 7.895], [3.932, 1.669, 14.405], [6.775, 10.218, 11.708], [8.001, 0.454, 5.798], [0.483, 0.132, 6.0], [3.167, 1.306, 5.821], [6.786, 10.088, 5.06], [8.024, 4.979, 6.211], [1.705, 5.46, 11.001], [7.4, 6.849, 11.007], [8.188, 5.57, 11.579], [7.524, 7.674, 7.076], [7.779, 2.079, 5.62], [0.487, 0.898, 7.447], [6.807, 8.65, 9.34], [9.498, 6.298, 12.284], [7.997, 10.326, 7.328], [5.934, 3.531, 6.602], [3.774, 6.914, 6.031], [8.307, 3.063, 9.556], [4.383, 1.385, 12.903], [6.005, 8.442, 13.713], [7.532, 3.424, 6.544], [1.615, 6.29, 12.386], [3.947, 5.738, 8.782], [5.308, 9.598, 5.671], [4.627, 8.132, 5.32], [0.841, 7.464, 6.423], [4.285, 0.281, 5.254], [7.136, 2.054, 10.184], [8.563, 1.614, 12.279], [9.716, 10.432, 10.677], [2.02, 2.388, 11.101], [4.343, 5.45, 5.567], [10.333, 6.781, 9.016], [6.145, 7.416, 10.19], [8.294, 4.505, 10.309], [1.739, 3.924, 11.423], [3.426, 1.991, 11.739], [2.938, 5.762, 10.018], [0.829, 1.583, 11.909], [1.712, 0.873, 5.189], [0.316, 7.307, 12.578], [7.244, 4.734, 12.584], [4.38, 1.596, 21.68], [10.418, 8.262, 15.904], [3.267, 3.333, 19.97], [9.581, 6.843, 23.635], [1.972, 6.874, 18.277], [10.878, 1.592, 23.263], [2.966, 6.844, 22.162], [5.63, 1.592, 23.264], [7.101, 8.592, 21.872], [7.29, -0.113, 18.379], [7.221, 0.066, 16.158], [9.63, 5.091, 21.677], [9.858, 8.604, 19.553], [9.58, -0.155, 23.634], [10.877, 5.091, 23.262], [10.879, 8.591, 23.264], [8.214, -0.158, 22.159], [2.02, 3.324, 18.343], [3.239, 6.808, 20.028], [4.665, 1.591, 19.607], [5.812, -0.154, 19.861], [9.63, 8.591, 21.677], [4.332, 6.845, 23.638], [7.184, 3.313, 18.347], [3.4, 1.538, 17.979], [4.331, 3.349, 23.639], [2.965, 3.345, 22.163], [4.68, 5.139, 19.522], [9.04, 6.902, 15.979], [1.522, 3.342, 23.685], [4.331, -0.155, 23.637], [9.581, 3.344, 23.635], [1.852, 5.094, 21.874], [0.729, 8.667, 17.851], [9.631, 1.592, 21.676], [6.774, 6.841, 23.683], [11.035, -0.147, 19.73], [7.103, 1.592, 21.874], [10.018, 2.654, 14.972], [5.629, 8.591, 23.264], [2.018, -0.181, 18.295], [8.548, 6.823, 19.926], [6.773, -0.158, 23.685], [5.75, 6.901, 19.556], [1.852, 1.592, 21.875], [1.852, 8.594, 21.875], [8.216, 3.342, 22.159], [8.518, -0.167, 20.054], [2.964, -0.156, 22.163], [9.842, 5.089, 19.6], [2.468, -0.22, 16.211], [8.214, 6.843, 22.16], [4.663, 8.597, 19.557], [11.039, 3.29, 19.804], [8.653, 8.844, 17.939], [4.38, 8.594, 21.679], [5.628, 5.092, 23.263], [7.101, 5.092, 21.872], [4.381, 5.095, 21.679], [8.474, 3.382, 20.028], [11.038, 6.898, 19.716], [1.523, 6.843, 23.687], [8.548, 1.612, 18.121], [3.241, -0.116, 19.983], [9.942, 1.587, 19.572], [5.784, 3.338, 19.837], [5.83, 8.979, 17.727], [1.523, -0.158, 23.687], [3.288, 5.167, 18.036], [6.773, 3.341, 23.685], [3.231, 8.547, 18.135], [1.34, 6.825, 16.234], [8.696, 4.787, 17.902], [10.709, 7.995, 13.999], [3.501, 5.014, 15.616], [4.826, 0.194, 16.223], [0.787, 5.025, 18.111], [10.243, 4.877, 16.049], [5.985, 4.888, 17.847], [4.922, 6.865, 14.492], [7.391, 3.018, 16.077], [7.295, 6.875, 17.752], [0.869, 1.622, 17.854], [1.99, 3.628, 16.171], [5.984, 1.563, 17.966], [1.493, 1.412, 15.135], [8.711, 1.258, 15.62], [10.068, -0.152, 15.544], [5.899, 1.967, 12.608], [7.229, 3.927, 14.341]]}, "run_times": ["melt and quench of 2 cells with the learned potential PET-MAD, 64 runs (162 atoms): 2,483 to 5,645 s each on 4 vCPUs (AMD EPYC, Intel Xeon).", "r²SCAN relaxation, 117 runs (162 atoms): 129 to 1,489 s each on 16 vCPUs (AMD EPYC, Intel Xeon).", "HSE06 single point, 3 runs (162 atoms): 426 to 849 s each on 16 vCPUs (AMD EPYC, Intel Xeon)."]}